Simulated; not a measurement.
{"formula": "Ag8TiSe6", "space_group": "Pmn2_1", "property": "refractive index and optical absorption", "method": {"name": "r²SCAN by independent particles, moved to HSE06's gap, without excitons, local fields, phonons or spin–orbit coupling", "program": "dft", "known_error": "In our tests on 54 crystals with direct gaps over 1.2 eV, it missed the refractive index measured below the gap by 3% on average, while Abbe numbers were about a quarter too high, and absorption near the edge was often only half the measured."}, "notes": ["The onsets share the error of HSE06's gap. In our tests on nine compounds of Cu with an early transition metal, HSE06 was usually too wide, by 0.3 eV on average, and in two such oxides of Ag it was within 0.25.", "The remaining notes are on the crystal's structure and ground state.", "r²SCAN puts Cu's and Ag's filled d levels too high, so such a compound's gap is typically 0.6 to 1.1 eV too narrow, and can close."], "structure": {"cell": {"a": 8.031, "b": 7.725, "c": 10.881}, "sites": [["Ag", "2a", 0, 0.1207, 0], ["Ag", "2a", 0, 0.2021, 0.4307], ["Ag", "4b", 0.1885, 0.0306, 0.2286], ["Ag", "4b", 0.2113, 0.6124, 0.8246], ["Ag", "4b", 0.2279, 0.6661, 0.1061], ["Ti", "2a", 0, 0.7651, 0.4751], ["Se", "2a", 0, 0.0019, 0.6182], ["Se", "2a", 0, 0.3181, 0.2033], ["Se", "2a", 0, 0.5223, 0.6143], ["Se", "2a", 0, 0.7835, 0.9649], ["Se", "4b", 0.2486, 0.2535, 0.8569]], "relaxed_in": "r²SCAN", "starting_structure": "a calculated one from the Alexandria database"}, "values": {"refractive_index_at_long_wavelengths": 3.08, "electronic_permittivity": 9.51, "refractive_index_at_589_nm": 4.1, "refractive_index_at_589_nm_by_polarisation": {"along a": 3.99, "along b": 4.09, "along c": 4.24}, "birefringence_at_long_wavelengths": 0.036, "birefringence_at_589_nm": 0.243, "abbe_number": null, "onset_of_direct_absorption_at_1_per_μm_eV": 1.46, "onset_above_band_gap_eV": 0.15, "onset_of_direct_absorption_at_10_per_μm_eV": 1.99, "direct_absorption_at_589_nm_per_μm": 20, "efficiency_of_an_ideal_solar_cell_0.5_μm_thick_by_direct_absorption_percent": 28.0}, "ground_state": {"method": "r²SCAN", "program": "dft", "energy_above_hull_meV_per_atom": 10, "magnetic_order": "none"}, "notes_on_the_results": {"notes": ["Every transition is moved up by 0.43 eV, which makes the least direct gap 1.31 eV, as in HSE06. That is also its band gap.", "The transition across r²SCAN's least direct gap, at Γ, is weak: its Kane energy 2|p|²/m is 0.05 eV, as a mean over polarisations (0.00 along a, 0.15 along b and 0.00 along c). That is summed over the 2 transitions within about 0.03 eV of the lowest. The first transition at that point whose mean Kane energy is 1 eV or more lies 0.17 eV higher.", "Some polarisation reaches 1 per μm at 1.43 eV, and at 1.82 eV all of them do, a spread of 0.39 eV. By axis, it is first reached at 1.82 eV along a, 1.43 eV along b and 1.49 eV along c.", "Up to 8 eV, the mean ε₂, smoothed by 0.1 eV, has peaks of 8.4 at 2.2 eV and 11 at 3.3 eV.", "Light of 589 nm lies above the direct gap, so the index there is the real part of a complex one, which we haven't tested and which can change fast with the wavelength. The mean index doesn't rise from 656 nm to 486, where it is 3.86 and 3.27, so it has no Abbe number.", "Sunlight (AM1.5G) offers 35.7 mA/cm² above the band gap of 1.31 eV, of which a film 500 nm thick on a mirror, with no reflection at its front, absorbs 30.2. With only the radiative loss of a perfect absorber with that gap, a film's efficiency would be 28.0%."]}, "run_times": {"this_property": ["HSE06 single point with band energies (30 atoms, 24 k-points, bands at 6 k-points): 3.7 min on 32 vCPUs (Intel Xeon).", "HSE06 single point (30 atoms, 24 k-points): 98 s on 32 vCPUs (Intel Xeon).", "r²SCAN single point with independent-particle optics (30 atoms, 72 k-points, 36-point k-mesh for the optics, 396 bands, k·p interpolation between the k-points): 87 s on 16 vCPUs (AMD EPYC).", "r²SCAN single point with independent-particle optics (30 atoms, 72 k-points, 1 k-point for the optics, 53 empty bands): 2.5 min on 16 vCPUs (Intel Xeon).", "Together these used 3.9 vCPU-hours."]}}